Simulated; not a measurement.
{"formula": "La2Pd3InGe4", "space_group": "P-4m2", "property": "orbital make-up of the electronic states", "method": {"name": "r²SCAN, with Löwdin's projections of the states", "program": "our DFT code", "known_error": "In our tests on 61 crystals, our DFT code and VASP agreed within 0.05 eV on a centre and 1 point on a share nine times in ten, but another choice of orbitals often changes a share by 10 to 60% of itself, and typically moves a centre by 0.1 eV, or by 0.3 for an early metal's d and 0.7 for a metal's p."}, "notes": ["Our DFT code projects the states on free atoms' orbitals, made orthogonal by Löwdin's method, and our own script averages over energy, so counts and shares are approximate.", "A shell's centre is the mean energy of the middle 80% of its filled states, over all its element's atoms, and its marks are the means around their 10% and 90% points. Its count includes its share of the bonds, so a formally empty shell has one too.", "Energies are from the Fermi level, and states are counted down to −12 eV, or −17 for La 5d, In 5s, In 5p, Ge 4s and Ge 4p. A shell may have gaps between its marks, so its centre is a mean and needn't be a level. Weight in a distant band can pull a mark far out, and the centre too.", "Densities of states are of both spins, and are converged to about 5%, except beside narrow peaks and in dips. Those at the Fermi level are averaged over about 0.1 eV, so beside a steep edge they take in its tail.", "The rest of the states lies in shells that aren't named, such as most elements' outer s, or in no orbital, as between the atoms. Most metals' empty p shells aren't projected on, so their neighbours' counts and shares take in part of that weight.", "The d shell of La is wide enough to take in part of the neighbours' states, so its weight in the filled states and at the Fermi level can be too high.", "The f shell of La is empty in the free atom, so its count is mixed in from other states, and its weight in the filled states and at the Fermi level depends much on the projection.", "These states are calculated without spin–orbit coupling, which would split In 5p."], "structure": {"cell": {"a": 4.358, "c": 10.717}, "sites": [["La", "2g", 0, 0.5, 0.2643], ["Pd", "1a", 0, 0, 0], ["Pd", "2g", 0, 0.5, 0.6193], ["In", "1b", 0.5, 0.5, 0], ["Ge", "1c", 0.5, 0.5, 0.5], ["Ge", "1d", 0, 0, 0.5], ["Ge", "2g", 0, 0.5, 0.8493]], "relaxed_in": "r²SCAN", "starting_structure": "a calculated one from the Alexandria database"}, "values": {"filled_shells": {"La 5d": {"electrons_per_atom": 2.1, "centre_eV": -2.6, "lower_mark_eV": -7.9, "upper_mark_eV": -0.5}, "La 4f": {"electrons_per_atom": 0.2, "centre_eV": -1.76, "lower_mark_eV": -5.2, "upper_mark_eV": -0.2}, "Pd 4d": {"electrons_per_atom": 9.2, "centre_eV": -3.61, "lower_mark_eV": -5.2, "upper_mark_eV": -1.8}, "In 5s": {"electrons_per_atom": 1.0, "centre_eV": -6.65, "lower_mark_eV": -10.1, "upper_mark_eV": -2.4}, "In 5p": {"electrons_per_atom": 2.0, "centre_eV": -4.14, "lower_mark_eV": -9.2, "upper_mark_eV": -1.1}, "Ge 4s": {"electrons_per_atom": 1.4, "centre_eV": -8.78, "lower_mark_eV": -10.5, "upper_mark_eV": -2.9}, "Ge 4p": {"electrons_per_atom": 2.8, "centre_eV": -3.15, "lower_mark_eV": -6.1, "upper_mark_eV": -0.7}}, "states_at_the_fermi_level_per_eV_per_atom": 0.34, "mean_states_per_eV_per_atom_in_ranges_from_the_fermi_level": {"−1.5 to 0 eV": 0.5, "−0.3 to 0 eV": 0.37, "0 to 0.3 eV": 0.33, "0 to 1.5 eV": 0.33}, "shares_at_the_fermi_level_percent": {"Ge 4p": 36, "La 5d": 24, "Pd 4d": 19, "Ge 4s": 6, "La 4f": 5, "In 5p": 4, "In 5s": 1, "the rest": 6}, "states_at_the_fermi_level_per_eV_per_atom_of_its_element": {"La 5d": 0.41, "La 4f": 0.092, "Pd 4d": 0.21, "In 5s": 0.02, "In 5p": 0.12, "Ge 4s": 0.05, "Ge 4p": 0.31}}, "ground_state": {"method": "r²SCAN", "program": "our DFT code", "energy_above_hull_meV_per_atom": 20, "magnetic_order": "none"}, "notes_on_the_results": {"notes": ["Within 1.5 eV of the Fermi level the density of states, per eV and atom and averaged over about 0.1 eV, is highest (0.69) at the lower end of that range. Within 1.5 eV of the Fermi level it is lowest (0.24) at +0.95 eV."]}, "run_times": {"this_property": ["Our DFT code, r²SCAN single point with density of states (10 atoms, 256 k-points, 1,350-point k-mesh for the density of states): 34 s on 16 vCPUs (AMD EPYC)."]}}